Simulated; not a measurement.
{"formula": "SnSe", "space_group": "Pnma", "property": "point defect", "of": {"defect": "Br on Se's site"}, "method": {"name": "r²SCAN+rVV10 supercell at one k-point, searched from several starting structures in PBEsol, corrected for its size, and set against HSE06's band edges, with the energies of the states that are stable or nearly so from a larger supercell of 96 atoms", "program": "VASP 6.6.1, with our DFT code for the band edges and the permittivity, and pydefect 0.10.1 for the correction", "known_error": "Twenty donors' levels were 0.15 eV from measured ones on average, but the seven deeper than 0.1 eV were 0.4 off and the worst 1.4; formation energies were 0.5 eV off for Schottky and Frenkel pairs, nearly all in halides, and a like calculation of neutral oxygen vacancies was 0.8 eV off; those tests had no larger supercell."}, "notes": ["Charges from +1 to −1 were calculated, in a supercell of 48 atoms whose images lie 10.0 Å apart. There, at one mean-value k-point, away from Γ, VASP relaxed eleven defect structures with PBEsol, and then, with r²SCAN+rVV10, the best at each charge that the defect held. A relaxation stops, often at its first step in the second functional, once it is predicted to gain under 4 meV more in the first or 8 meV in the second, and that gain is counted. One that runs out of steps may have up to 50 meV left. The size correction (after Kumagai and Oba) uses a static permittivity of 26 to 37 by axis.", "A DX centre isn't ruled out, since the search has missed that deep state of charge −1 in other such donors. Only the nearest neighbours are listed, so longer bonds may be left out."], "caution": "The crystal's structure or ground state is in some doubt; see the notes after the results.", "structure": {"cell": {"a": 11.528, "b": 4.121, "c": 4.577}, "sites": [["Sn", "4c", 0.1179, 0.25, 0.1162], ["Se", "4c", 0.3536, 0.25, 0.0145]], "relaxed_in": "r²SCAN+rVV10", "starting_structure": "a calculated one from the Materials Project"}, "values": {"host_band_gap_eV": 1.04, "stable_charges": [1, 0], "further_charges_may_be_stable": true, "transition_levels": [{"charges": "+1/0", "above_valence_band_eV": 1.04, "below_conduction_band_eV": 0.0, "kind": "shallow donor"}], "formation_energy_with_fermi_level_at_valence_band_top_eV": {"+1": -0.28, "0": 0.76}, "formation_energy_with_fermi_level_in_mid_gap_eV": 0.24, "growth_for_these_energies": {"favours_the_defect": "most", "chemical_potentials_from_elements_at_0_K_eV": {"Br": -1.25, "Se": -0.96}, "in_equilibrium_with": ["elemental Sn", "solid SnBr₂ from the Materials Project"]}}, "ground_state": {"method": "r²SCAN+rVV10", "program": "our DFT code", "energy_above_hull_meV_per_atom": 0, "magnetic_order": "none"}, "notes_on_the_results": {"notes": ["Aligned by the mean electrostatic potential, HSE06's valence-band top lies 0.12 eV below r²SCAN+rVV10's, and its conduction-band bottom 0.06 eV above r²SCAN+rVV10's, whose gap is 0.87 eV with the supercell's settings. These values leave out spin–orbit coupling, which narrows the ground state's gap by 0.03 eV. Unless it is said below, a deep level stays put while those edges move, so its depth changes by that edge's shift.", "With r²SCAN+rVV10, VASP also relaxed the states that are stable or nearly so in a larger supercell, of 96 atoms whose images lie 14.7 Å apart, and corrected them likewise. That changed their energies by −0.01 eV at +1. The results include those changes, while the structures and any other state's energy are the first cell's. Counting from the valence-band top, the first cell alone gave (+1/0) shallow, under 0.01 eV from the conduction-band bottom by a hydrogen-like model.", "The level (+1/0) is shallow: no deeper state of its electron was found by a search that began in PBEsol, and a hydrogen-like model with a calculated band mass of 0.24 free-electron masses binds it by under 0.01 eV.", "At a charge of +1, it has 5 Sn at 2.93 to 3.57 Å, where Se had 5 Sn at 2.76 to 3.48 Å.", "Br₂ is taken as no richer than at 1000 K and 1 bar, and all else is at 0 K. With the Fermi level less than 0.28 eV above the valence-band top its energy is below zero, so it would form until it had pushed the Fermi level back.", "The remaining notes are on the crystal's structure and ground state.", "At its size, the gap in r²SCAN+rVV10 is typically 20 to 40% too narrow, by our tests, and can be under half the real one."]}, "run_times": {"this_property": ["Our DFT code, r²SCAN single point, 2 runs (8 atoms): 13 s (192 k-points) and 19 s (48 k-points) on 4 vCPUs.", "Our DFT code, r²SCAN single point with band energies, 4 runs (8 atoms): from 7 s (96 k-points, bands at 4 k-points) to 11 s (48 k-points, bands at 50 k-points) on 4 vCPUs, summing to 35 s.", "Our DFT code, HSE06 single point with band energies (8 atoms, 72 k-points, bands at 7 k-points): 93 s on 16 vCPUs (AMD EPYC).", "Our DFT code, r²SCAN DFPT Γ-point phonons, permittivity and Born charges with their ground state (8 atoms, 100 k-points, 440-point k-mesh for the density and further k-points of its own for the field's response): 1.7 min on 16 vCPUs (AMD EPYC).", "pydefect, finite-size charge corrections, 11 runs: 2 to 3 s each on 4 vCPUs, summing to 24 s.", "Its runs, timed or not, include those on the perfect crystal, and any on an element, but not those behind its hull of competing phases."]}}